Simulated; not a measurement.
{"formula": "TlZnInF6", "space_group": "Imma", "property": "relaxed structure and formation energy", "method": {"name": "r²SCAN", "program": "our DFT code", "known_error": "On oxides and halides in our tests, it missed measured formation enthalpies by 0.07 eV per atom and volumes by 1% on average. Its competing phases and elements may have used any of our builds. Put on one zero, their energies agreed within 0.13 meV per atom in nine of ten, but about one magnetic run in fifty ended in another state."}, "notes": ["A learned potential took the relaxation's first steps, and DFT finished it. No distortion of lower symmetry was looked for, except any that an order of spins or orbitals brings, so the crystal may be unstable against one.", "The values with spin–orbit coupling rest on a further run, with no atom moved. All the others leave it out. In our tests on six compounds, our DFT code and VASP differed by 0.01 eV per atom on average in the coupling's effect on the formation energy.", "The hull is built from a list of measured and predicted phases of these elements, in the same method. Most of those were relaxed by a learned potential and then loosely by DFT, which in a few left the potential's cell as it was.", "Without spin–orbit coupling, which lowers free atoms of Tl, Pb, Bi and Po, the cohesive energy is too high.", "A label such as F1 counts that element's sites, in the structure's order.", "Our list of phases has no other structure of this formula, so none was compared.", "Without spin–orbit coupling, the gap in r²SCAN of a halide of Tl or Pb is typically about 10% too narrow.", "With spin–orbit coupling a gap in r²SCAN is usually too narrow, so it needn't be nearer the real one than the gap without."], "values": {"formation_energy_eV_per_atom": -2.542, "energy_above_hull_meV_per_atom": 24, "cohesive_energy_eV_per_atom": 3.79, "band_gap_eV": 4.29, "gap_is_direct": false, "least_direct_gap_eV": 4.46, "density_g_per_cm3": 5.31, "volume_Å3_per_atom": 17.33, "magnetic_order": "none", "formation_energy_with_spin_orbit_eV_per_atom": -2.519, "band_gap_with_spin_orbit_eV": 4.05, "least_direct_gap_with_spin_orbit_eV": 4.14, "dimensions_of_bonding": 3, "is_polar": false, "nearest_neighbours_Å": {"Zn–F": 1.95, "In–F": 2.07, "Tl–F": 2.53}, "neighbours": {"Tl": "1 F at 2.53 Å [4 more F at 3.08 Å]", "Zn": "6 F (2 at 1.95 and 4 at 2.05 Å) [ZnF₆ octahedron, angles 85 to 95°]", "In": "6 F (4 at 2.07 and 2 at 2.10 Å) [InF₆ octahedron, angles 83 to 97°]", "F1": "2 Zn at 1.95 Å (143° apart) and 1 Tl at 2.53 Å", "F2": "2 In at 2.10 Å (135° apart)", "F3": "1 Zn at 2.05 Å and 1 In at 2.07 Å (Zn–F–In 136°)"}, "shortest_distances_of_other_pairs_Å": {"Tl–Zn": 3.65, "Zn–Zn": 3.69, "Zn–In": 3.82, "In–In": 3.89, "Tl–Tl": 3.98}, "lowest_mixture_of_other_formulas": [{"formula": "TlInF4", "space_group": "C2/c", "share_of_atoms": 0.667, "formation_energy_eV_per_atom": -2.555, "structure_is_by_analogy": true}, {"formula": "ZnF2", "space_group": "P4_2/mnm", "share_of_atoms": 0.333, "formation_energy_eV_per_atom": -2.591, "structure_is_from": "the Materials Project"}], "energy_above_that_mixture_meV_per_atom": 24}, "structure": {"cell": {"a": 7.389, "b": 7.772, "c": 10.863}, "sites": [["Tl", "4e", 0, 0.25, 0.5398], ["Zn", "4c", 0.25, 0.25, 0.25], ["In", "4a", 0, 0, 0], ["F", "4e", 0, 0.25, 0.3068], ["F", "4e", 0, 0.25, 0.9259], ["F", "16j", 0.2095, 0.0678, 0.1166]], "relaxed_in": "r²SCAN", "before_relaxation": {"source": "a calculated one from the Alexandria database", "space_group": "Imma", "cell": {"a": 7.522, "b": 7.909, "c": 10.978}, "sites": [["Tl", "4e", 0, 0.25, 0.5477], ["Zn", "4c", 0.25, 0.25, 0.25], ["In", "4a", 0, 0, 0], ["F", "4e", 0, 0.25, 0.311], ["F", "4e", 0, 0.25, 0.9255], ["F", "16j", 0.2083, 0.0653, 0.1177]]}}, "notes_on_the_results": {"notes": ["Through its 6 F, Zn shares corners with 2 Zn (Zn–F–Zn 143°) and 4 In. Through its 6 F, In shares corners with 4 Zn and 2 In (In–F–In 135°). That count leaves out Tl.", "The formation energy is relative to hcp Tl, hcp Zn, tetragonal In and F₂ molecules.", "No moments survive from a start with parallel spins.", "The band gap is indirect, from Γ to the zone-boundary point k = (0.5, 0, 0.5). The least direct gap lies at Γ. Here k is in the reciprocal axes of the conventional cell."]}, "run_times": {"relaxation_and_ground_state": ["The learned potential PET-MAD, first guess at the structure, which DFT may not use (18 atoms): 12 s on 4 vCPUs (Intel Xeon).", "Our DFT code, r²SCAN single point, 2 runs (18 atoms, 3×3×3 k-mesh): 6 s and 11 s (spin-polarised) on 4 vCPUs (Intel Xeon).", "Our DFT code, r²SCAN relaxation (18 atoms, 3×3×3 k-mesh, 6 steps): 14 s on 4 vCPUs (Intel Xeon).", "Our DFT code, r²SCAN relaxation (18 atoms, 5×5×5 k-mesh, 2 steps): 8 s on 16 vCPUs (Intel Xeon).", "Our DFT code, r²SCAN single point with band energies (18 atoms, 3×3×3 k-mesh, bands at 55 k-points): 7 s on 16 vCPUs (Intel Xeon).", "Our DFT code, r²SCAN single point with band energies (18 atoms, 3×3×3 k-mesh, bands at 25 k-points): 12 s on 4 vCPUs (Intel Xeon).", "Our DFT code, r²SCAN+SOC single point with band energies, 2 runs (18 atoms, 3×3×3 k-mesh): 9 s (with a search for the band edges over many further k-points) and 11 s (bands at 9 k-points) on 16 vCPUs (Intel Xeon).", "Together these used 13 vCPU-minutes."]}}